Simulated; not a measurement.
{"formula": "LiPbNpBr6", "space_group": "P-31c", "property": "relaxed structure and formation energy", "method": {"name": "r²SCAN+rVV10", "program": "dft", "known_error": "On compounds of Pa to Cm in our tests, with or without rVV10, it missed over 50 measured formation enthalpies by 0.07 to 0.08 eV per atom and 147 volumes by 2.2% on average."}, "notes": ["A learned potential took the relaxation's first steps, and DFT finished it. No distortion of lower symmetry was looked for, except any that an order of spins or orbitals brings, so the crystal may be unstable against one.", "The values with spin–orbit coupling rest on a further run, with no atom moved and the spins started along c. All the others leave it out. With Pa to Cm we haven't tested the coupling's effect on the formation energy against measurement, and it can differ much between functionals and between programs.", "The hull is built from a list of measured and predicted phases of these elements, in the same method. Most of those were relaxed by a learned potential and then loosely by DFT, which in a few left the potential's cell as it was.", "In our tests the cohesive energies of Th to Cm missed by up to 1 eV per atom.", "Without spin–orbit coupling, which lowers free atoms of Tl, Pb, Bi and Po, the cohesive energy is too high.", "The formation energy is relative to bcc Li, fcc Pb, α-Np and solid Br₂.", "Our list of phases has no other structure of this formula, so none was compared.", "A partly filled 5f shell has several states in r²SCAN, and a calculation can end in one that is up to 0.1 eV per atom above the lowest, with another gap and another ranking of the magnetic orders.", "The moments on neptunium are the spins alone, without the orbital moment, which opposes the spin and is usually as large or larger. The real moments on neptunium, and their order, may be quite different, or they may vanish.", "Neptunium has no stable isotope, so this crystal is radioactive.", "With spin–orbit coupling a gap in r²SCAN+rVV10 is usually too narrow, so it needn't be nearer the real one than the gap without.", "r²SCAN+rVV10 can choose the wrong magnetic order, or give one to a crystal that really has none."], "caution": "Some of these results are doubtful; see the notes after them.", "values": {"formation_energy_eV_per_atom": -1.549, "energy_above_hull_meV_per_atom": 56, "cohesive_energy_eV_per_atom": 3.61, "band_gap_eV": 1.84, "gap_is_direct": false, "least_direct_gap_eV": 1.86, "density_g_per_cm3": 5.36, "volume_Å3_per_atom": 32.05, "magnetic_order": "ferromagnetic", "kind_of_order_is_decided_in_this_method": false, "net_moment_μB_per_formula_unit": 4.0, "formation_energy_with_spin_orbit_eV_per_atom": -1.489, "band_gap_with_spin_orbit_eV": 1.3, "dimensions_of_bonding": 3, "is_polar": false, "nearest_neighbours_Å": {"Li–Br": 2.74, "Np–Br": 2.89, "Pb–Br": 3.02}, "neighbours": {"Li": "6 Br at 2.74 Å [LiBr₆ octahedron]", "Pb": "6 Br at 3.02 Å [PbBr₆ octahedron]", "Np": "6 Br at 2.89 Å [NpBr₆ octahedron, angles 83 to 93°]", "Br": "1 Li at 2.74 Å, 1 Np at 2.89 Å and 1 Pb at 3.02 Å"}, "lowest_mixture_of_other_formulas": [{"formula": "NpBr3", "space_group": "P6_3/m", "share_of_atoms": 0.444, "formation_energy_eV_per_atom": -1.952, "structure_is_from": "the Materials Project"}, {"formula": "PbBr2", "space_group": "Pnma", "share_of_atoms": 0.333, "formation_energy_eV_per_atom": -1.055, "structure_is_from": "the Materials Project"}, {"formula": "LiBr", "space_group": "Fm-3m", "share_of_atoms": 0.222, "formation_energy_eV_per_atom": -1.736, "structure_is_from": "the Materials Project"}], "energy_above_that_mixture_meV_per_atom": 56}, "structure": {"cell": {"a": 7.151, "c": 13.025}, "sites": [["Li", "2c", "1/3", "2/3", 0.25], ["Pb", "2b", 0, 0, 0], ["Np", "2d", "2/3", "1/3", 0.25], ["Br", "12i", 0.0172, 0.3612, 0.1277]], "relaxed_in": "r²SCAN+rVV10", "before_relaxation": {"source": "a calculated one from the Alexandria database", "space_group": "P-31c", "cell": {"a": 7.232, "c": 13.306}, "sites": [["Li", "2c", "1/3", "2/3", 0.25], ["Pb", "2b", 0, 0, 0], ["Np", "2d", "2/3", "1/3", 0.25], ["Br", "12i", 0.0117, 0.3574, 0.1302]]}}, "notes_on_the_results": {"notes": ["Through its 6 Br, Li shares edges with 3 Np, and corners with 6 Pb. Through its 6 Br, Pb shares corners with 6 Li and 6 Np. Through its 6 Br, Np shares edges with 3 Li, and corners with 6 Pb.", "The magnetic order is undecided, since the lowest states are too close to rank with confidence.", "The gap depends on the order: in r²SCAN+rVV10 and on the same k-points, another state, with opposed spins and no net moment, has a gap that is 0.05 eV wider.", "A distortion to a lower symmetry strains the crystal by up to 0.8% and shifts atoms by up to 0.03 Å, which is averaged out in the structure that is given.", "The band gap is indirect, from a point near k = (0.17, 0.12, 0) to M. At their nearest, the two edges' k-points lie 0.30 Å⁻¹ apart. Both edges of the gap belong to the majority spin. The least direct gap within one spin lies at a point near k = (0.33, −0.06, 0.06). r²SCAN puts the filled 5f levels of neptunium too high and the empty ones too low, so the real gap may be much wider than r²SCAN's, as it was by 1.5 to 2 eV in our tests of three dioxides. Here k is in the reciprocal axes of the conventional cell."]}, "run_times": {"relaxation_and_ground_state": ["The learned potential PET-OMat, first guess at the structure, which DFT may not use (18 atoms): 11 s on 4 vCPUs (AMD EPYC).", "r²SCAN+rVV10 single point, 12 runs (spin-polarised): from 30 s (18 atoms, 32 k-points, light settings) to 30 min (18 atoms, 96 k-points) on 16 vCPUs, summing to 78 min.", "r²SCAN+rVV10 single point (36 atoms, 48 k-points, spin-polarised): 20 min on 32 vCPUs (Intel Xeon).", "r²SCAN+rVV10 relaxation (18 atoms, 32 k-points, spin-polarised, 6 steps): 3.2 min on 16 vCPUs (Intel Xeon).", "r²SCAN+rVV10 relaxation, 3 runs (36 atoms, spin-polarised): from 17 min (12 k-points, 5 steps) to 58 min (48 k-points, 2 steps) on 32 vCPUs (Intel Xeon), summing to 1.8 h.", "r²SCAN+rVV10 relaxation, with its SCF unconverged, 3 runs (36 atoms, spin-polarised): from 4.3 min (12 k-points) to 42 min (48 k-points) on 16 vCPUs (Intel Xeon), summing to 63 min.", "r²SCAN+rVV10 single point, with its SCF unconverged (36 atoms, 48 k-points, spin-polarised): 29 min on 16 vCPUs (Intel Xeon).", "r²SCAN+rVV10 single point with band energies, 3 runs (18 atoms, spin-polarised): from 8.0 min (12 k-points, bands at 21 k-points) to 34 min (96 k-points, bands at 74 k-points) on 16 vCPUs (Intel Xeon), summing to 69 min.", "r²SCAN+rVV10+SOC single point with band energies, 2 runs (18 atoms, 12 k-points): 19 min (bands at 21 k-points) and 70 min (with a search for the band edges over many further k-points) on 16 vCPUs (Intel Xeon).", "Together these used 157 vCPU-hours."]}}